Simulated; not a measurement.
{"material": "amorphous SiO₂/largely crystalline HfO₂ with an oxide layer of 75% U and 25% Be", "family": "dipole layers between amorphous silica and largely crystalline hafnia", "design": {"dopant": "Be", "codopant": "U", "share": 75}, "added_cations_1e14_per_cm2": {"Be": 1.81, "U": 5.44}, "method": "Learned potentials made this structure. NEP89 quenched the two films, and PET-MAD relaxed them, and then, with every mass set to 25 u, melted the middle of the stack at 5000 K, held it at 3200 K for 4.5 ps, cooled it to 1400 K in 9 ps and then to 100 K, and relaxed it. r²SCAN at 500 eV (PAW, Γ point, dipole correction) then relaxed it for up to 12 steps, towards 0.12 eV/Å. Atoms tagged 0 stayed where the potentials put them, and those tagged 2 moved as one body. The undoped stacks' and crystalline oxides' values were calculated beforehand in the DFT code, with the same PAW files. A threshold shift is the vacuum step of a blank, which is the same stack with a layer of HfO₂, less this stack's.", "check_against_measurements": "This method missed its check: for six elements, differences between mean shifts were 0.32 V off, where 0.25 was allowed and predicting no change gives 0.44. That supports a large change's direction, and not its size. The other quantities are unchecked. No measured shift was compared for Be. No measured shift was compared for U.", "limits": "There is no silicon channel, gate metal or fixed charge, and the layer was put at the interface by hand. The potentials have no explicit long-range electrostatics. PET-MAD's energies favour large dipoles more than r²SCAN's do, so it probably exaggerates differences between layers. The slab's free faces can set its gap. The melt's height is fixed by an assumed volume for each oxide, which the added thickness mostly repeats.", "note": "This is one small glass. Its step scatters from glass to glass by 0.6 to 1.2 V, depending on the layer, so only the mean of many is a prediction. A state's shares are as the DFT code divides it among the atoms, and another division would give other shares.", "zero_of_the_shifts": "The blank only adds HfO₂ to HfO₂, which should shift nothing, yet its vacuum step lies 0.26 ± 0.05 V from that of the stack with no layer, for an unknown cause. So the zero of these shifts is unsure by about that much, and those from the blank were mostly more negative than the measured ones. This layer's mean shift is negative from the blank and positive from the stack with no layer, so the calculation doesn't show which way it moves a threshold.", "threshold_shift_of_all_cells_V": {"mean": -0.044, "standard_error": 0.062, "cells": 123, "mean_from_the_stack_with_no_layer": 0.228}, "r2SCAN": {"vacuum_step_hafnia_less_silica_eV": -1.87, "slab_gap_eV": 0.929, "highest_filled_state_shares": {"Si": 0.02, "O": 0.94, "Hf": 0.0, "Be": 0.03, "U": 0.01}, "lowest_empty_state_shares": {"Si": 0.0, "O": 0.08, "Hf": 0.0, "Be": 0.0, "U": 0.91}, "threshold_shift_V": 0.604, "largest_force_left_eV_per_angstrom": 0.303, "dopants": {"Be": {"effective_coordination_number": 2.63, "oxygen_bond_angstrom": 1.54, "share_of_its_oxygens_on_Si": 0.83, "share_of_its_oxygens_on_Hf": 0.17}, "U": {"effective_coordination_number": 4.09, "oxygen_bond_angstrom": 1.972, "share_of_its_oxygens_on_Si": 0.08, "share_of_its_oxygens_on_Hf": 0.58}}, "Si_O_Si_bridges": 43, "oxygens_on_one_Si": 10, "O_O_bonds": 0}, "structure_from_the_learned_potentials": {"cell_angstrom": [10.5, 10.5, 30.0], "elements": "Si O Si O O O O O O Si O O Si O O O Si O O O Si O O O Si O O O O O Si O Si Si Si Si Si Si O O O O O Si Si O O O Si O O Si O Si Si O O Si O Si O O O O Si O O O O O Si O O O O Hf O O O O Hf O O Hf O Hf Hf O O O O O Hf O Hf O Hf O Hf Hf Hf O Hf O Hf O Hf O Hf O O Hf O O Hf O Hf O O O O O O Hf Hf Hf Hf O O O O Hf O O O O O O O O O Hf O O Be O O U O O O O U O U U O O U O O O O O U O Be O O O O O", "tags": "1101011001111011100000001111101011110001110010010010100110011011100100011222211212221212111121121112121222112221121122111211122112222222111122121111111111111111111111111111", "positions_angstrom": [[8.264, 0.51, 17.111], [7.054, 10.086, 16.472], [9.562, 9.841, 6.552], [1.649, 8.398, 10.015], [8.583, 8.67, 5.944], [0.286, 2.512, 12.182], [2.509, 1.177, 12.436], [3.155, 3.699, 8.107], [9.185, 4.072, 5.847], [3.152, 5.394, 11.48], [2.947, 0.207, 9.905], [0.044, 7.941, 12.004], [8.195, 8.087, 9.623], [2.905, 9.26, 7.84], [4.258, 8.378, 10.041], [5.768, 3.511, 9.938], [2.923, 9.146, 9.418], [1.441, 1.63, 7.543], [7.373, 2.01, 6.027], [2.531, 6.176, 7.557], [7.741, 3.559, 6.478], [5.068, 5.57, 7.837], [2.299, 7.861, 5.616], [6.284, 1.317, 8.298], [3.501, 0.466, 11.381], [1.275, 3.068, 9.84], [9.659, 8.751, 9.552], [4.36, 4.428, 11.953], [6.218, 2.742, 12.516], [8.574, 0.166, 7.569], [7.087, 9.08, 12.376], [7.752, 3.458, 8.134], [4.291, 8.118, 11.659], [6.856, 2.555, 9.19], [5.838, 3.98, 11.524], [6.482, 1.372, 11.71], [7.122, 0.737, 7.042], [2.515, 6.272, 5.94], [0.587, 4.054, 7.563], [7.68, 4.47, 20.962], [4.999, 0.957, 11.174], [3.395, 5.628, 9.911], [2.121, 0.061, 5.639], [1.067, 1.28, 5.974], [8.578, 5.532, 11.347], [4.037, 5.784, 5.463], [10.129, 0.573, 5.64], [0.423, 10.428, 11.244], [3.575, 5.255, 8.391], [0.416, 9.106, 7.064], [7.065, 4.998, 11.62], [7.108, 8.424, 6.643], [9.7, 4.487, 10.851], [5.492, 5.781, 6.276], [1.964, 9.177, 6.514], [7.466, 8.925, 10.81], [3.474, 9.467, 12.148], [1.657, 3.068, 8.279], [7.347, 8.009, 8.202], [0.589, 3.704, 11.198], [8.368, 6.569, 10.136], [6.373, 9.893, 6.484], [3.448, 6.842, 12.15], [1.69, 4.803, 11.766], [0.278, 8.916, 10.764], [0.985, 2.749, 5.265], [1.237, 5.369, 5.391], [7.495, 1.746, 10.474], [6.233, 7.219, 6.01], [6.572, 4.59, 5.95], [0.334, 4.105, 5.962], [8.963, 6.074, 12.839], [3.935, 6.31, 16.346], [2.344, 8.137, 22.915], [0.581, 3.204, 24.73], [4.093, 7.023, 23.201], [5.839, 5.617, 22.716], [8.602, 8.171, 17.551], [9.321, 3.382, 19.19], [7.597, 0.397, 24.667], [4.115, 2.878, 19.11], [4.089, 3.208, 24.728], [0.588, 0.394, 24.672], [4.087, 1.772, 23.203], [6.936, 0.176, 12.653], [0.593, 7.02, 23.208], [9.596, 4.92, 20.678], [7.585, 3.206, 24.726], [9.208, 6.076, 19.172], [0.559, 6.527, 21.149], [3.832, 9.657, 20.406], [6.015, 3.687, 19.18], [9.336, 4.356, 24.303], [2.525, 8.086, 14.734], [5.915, 5.264, 20.596], [2.332, 0.36, 22.718], [5.754, 0.415, 20.537], [4.102, 1.663, 21.015], [1.059, 0.493, 17.447], [2.335, 4.355, 24.303], [0.258, 4.134, 17.78], [5.837, 2.888, 22.908], [4.528, 8.031, 19.43], [4.086, 5.647, 24.669], [0.583, 1.77, 23.201], [4.099, 8.455, 24.73], [2.266, 0.5, 20.51], [1.099, 4.459, 19.667], [5.838, 4.357, 24.297], [7.593, 8.456, 24.728], [5.844, 8.14, 22.906], [7.681, 3.571, 18.008], [1.23, 5.631, 16.9], [9.336, 5.616, 22.722], [2.33, 5.811, 20.521], [6.011, 6.608, 19.039], [9.346, 9.608, 24.299], [9.347, 8.138, 22.914], [3.718, 3.647, 17.364], [6.289, 9.181, 19.705], [7.537, 1.269, 21.033], [0.598, 8.453, 24.735], [3.137, 4.054, 14.654], [8.812, 8.602, 15.444], [9.405, 0.466, 20.472], [7.588, 1.772, 23.197], [5.846, 9.605, 24.298], [7.468, 7.019, 21.098], [0.739, 10.31, 19.329], [5.84, 0.363, 22.716], [7.584, 5.649, 24.675], [7.593, 7.023, 23.202], [4.09, 0.397, 24.671], [2.334, 2.884, 22.918], [9.342, 0.363, 22.711], [2.329, 5.612, 22.72], [6.396, 4.438, 16.565], [7.504, 6.916, 15.538], [4.208, 6.869, 21.085], [5.704, 8.196, 12.426], [0.587, 5.645, 24.68], [2.344, 9.606, 24.303], [4.377, 10.002, 14.608], [9.335, 2.89, 22.91], [0.878, 1.16, 11.948], [5.321, 1.143, 18.647], [9.165, 9.029, 20.501], [4.912, 0.212, 16.642], [10.099, 7.376, 14.754], [5.188, 1.826, 15.781], [8.51, 3.671, 14.253], [2.711, 0.441, 16.268], [2.478, 10.05, 14.2], [9.617, 10.429, 16.378], [8.002, 5.245, 14.857], [2.375, 7.315, 16.688], [4.324, 8.993, 17.492], [8.508, 0.399, 18.691], [4.663, 4.234, 15.582], [2.585, 1.479, 18.804], [3.91, 4.419, 20.408], [5.93, 5.041, 14.21], [8.067, 8.692, 13.588], [1.214, 8.788, 17.021], [8.027, 7.795, 19.346], [0.692, 10.255, 14.161], [9.949, 7.254, 13.177], [0.552, 2.339, 17.118], [2.764, 7.069, 18.954], [9.004, 4.634, 16.86], [7.825, 2.03, 16.862], [0.566, 1.544, 21.138]]}, "structure_after_r2SCAN": {"cell_angstrom": [10.5, 10.5, 30.0], "elements": "Si O Si O O O O O O Si O O Si O O O Si O O O Si O O O Si O O O O O Si O Si Si Si Si Si Si O O O O O Si Si O O O Si O O Si O Si Si O O Si O Si O O O O Si O O O O O Si O O O O Hf O O O O Hf O O Hf O Hf Hf O O O O O Hf O Hf O Hf O Hf Hf Hf O Hf O Hf O Hf O Hf O O Hf O O Hf O Hf O O O O O O Hf Hf Hf Hf O O O O Hf O O O O O O O O O Hf O O Be O O U O O O O U O U U O O U O O O O O U O Be O O O O O", "tags": "1101011001111011100000001111101011110001110010010010100110011011100100011222211212221212111121121112121222112221121122111211122112222222111122121111111111111111111111111111", "positions_angstrom": [[8.041, 0.545, 17.04], [6.858, 10.088, 16.386], [9.562, 9.841, 6.552], [1.604, 8.413, 10.035], [8.583, 8.67, 5.944], [0.209, 2.579, 12.152], [2.502, 1.353, 12.242], [3.155, 3.699, 8.107], [9.185, 4.072, 5.847], [3.126, 5.458, 11.461], [2.889, 0.225, 9.845], [-0.036, 7.98, 12.029], [8.131, 8.094, 9.646], [2.905, 9.26, 7.84], [4.209, 8.434, 10.099], [5.801, 3.557, 9.937], [2.876, 9.149, 9.415], [1.441, 1.63, 7.543], [7.373, 2.01, 6.027], [2.531, 6.176, 7.557], [7.741, 3.559, 6.478], [5.068, 5.57, 7.837], [2.299, 7.861, 5.616], [6.284, 1.317, 8.298], [3.49, 0.506, 11.285], [1.254, 3.105, 9.842], [9.61, 8.714, 9.577], [4.334, 4.488, 11.907], [6.075, 2.692, 12.482], [8.574, 0.166, 7.569], [7.05, 9.117, 12.362], [7.752, 3.458, 8.134], [4.214, 8.204, 11.719], [6.861, 2.561, 9.183], [5.802, 3.98, 11.531], [6.458, 1.357, 11.674], [7.122, 0.737, 7.042], [2.515, 6.272, 5.94], [0.587, 4.054, 7.563], [7.337, 4.429, 20.908], [5.021, 0.88, 11.072], [3.365, 5.686, 9.896], [2.121, 0.061, 5.639], [1.067, 1.28, 5.974], [8.544, 5.562, 11.441], [4.037, 5.784, 5.463], [10.129, 0.573, 5.64], [0.374, 10.458, 11.217], [3.575, 5.255, 8.391], [0.416, 9.106, 7.064], [7.067, 4.945, 11.813], [7.108, 8.424, 6.643], [9.692, 4.597, 10.861], [5.492, 5.781, 6.276], [1.964, 9.177, 6.514], [7.386, 8.99, 10.789], [3.397, 9.572, 12.184], [1.657, 3.068, 8.279], [7.347, 8.009, 8.202], [0.567, 3.772, 11.183], [8.204, 6.606, 10.271], [6.373, 9.893, 6.484], [3.395, 6.898, 12.176], [1.675, 4.849, 11.776], [0.228, 8.933, 10.776], [0.985, 2.749, 5.265], [1.237, 5.369, 5.391], [7.499, 1.768, 10.481], [6.233, 7.219, 6.01], [6.572, 4.59, 5.95], [0.334, 4.105, 5.962], [8.939, 6.071, 12.96], [3.102, 6.129, 15.655], [1.995, 8.067, 22.876], [0.232, 3.134, 24.691], [3.744, 6.954, 23.162], [5.49, 5.547, 22.677], [8.308, 8.109, 17.488], [8.978, 3.385, 19.128], [7.248, 0.327, 24.628], [3.759, 2.875, 19.112], [3.74, 3.138, 24.689], [0.238, 0.325, 24.634], [3.738, 1.703, 23.164], [6.936, 0.207, 12.668], [0.244, 6.951, 23.169], [9.256, 4.899, 20.63], [7.236, 3.137, 24.687], [8.806, 6.054, 19.122], [0.223, 6.479, 21.091], [3.468, 9.601, 20.292], [5.648, 3.672, 19.143], [8.986, 4.286, 24.264], [2.342, 8.559, 14.746], [5.571, 5.232, 20.562], [1.982, 0.29, 22.679], [5.399, 0.332, 20.526], [3.754, 1.609, 20.993], [0.822, 0.467, 17.456], [1.986, 4.286, 24.264], [-0.095, 4.046, 17.734], [5.488, 2.818, 22.869], [4.128, 7.958, 19.306], [3.736, 5.578, 24.63], [0.234, 1.7, 23.162], [3.75, 8.386, 24.691], [1.93, 0.459, 20.5], [0.767, 4.438, 19.579], [5.489, 4.288, 24.258], [7.244, 8.386, 24.689], [5.494, 8.07, 22.867], [7.322, 3.617, 17.962], [0.721, 5.655, 16.841], [8.987, 5.546, 22.683], [1.989, 5.811, 20.399], [5.671, 6.568, 18.97], [8.997, 9.539, 24.26], [8.997, 8.068, 22.875], [3.308, 3.778, 17.419], [5.944, 9.152, 19.595], [7.194, 1.188, 20.982], [0.249, 8.383, 24.696], [2.985, 3.311, 14.623], [8.631, 8.606, 15.469], [9.07, 0.411, 20.438], [7.239, 1.702, 23.158], [5.497, 9.536, 24.259], [7.096, 6.968, 21.044], [0.432, 10.255, 19.319], [5.491, 0.294, 22.677], [7.235, 5.579, 24.636], [7.244, 6.954, 23.163], [3.74, 0.327, 24.632], [1.985, 2.814, 22.879], [8.992, 0.293, 22.672], [1.98, 5.542, 22.681], [6.054, 4.55, 16.575], [7.338, 6.902, 15.354], [3.856, 6.849, 21.008], [5.641, 8.282, 12.477], [0.238, 5.575, 24.641], [1.995, 9.536, 24.264], [4.301, 10.4, 14.564], [8.986, 2.821, 22.87], [0.798, 1.24, 11.843], [4.991, 1.134, 18.688], [8.787, 8.965, 20.429], [4.737, 0.182, 16.721], [10.147, 7.568, 14.84], [5.003, 1.895, 16.087], [8.058, 3.515, 14.276], [2.555, 0.468, 16.357], [2.435, 10.548, 14.163], [9.376, 10.446, 16.3], [7.633, 5.145, 14.771], [1.713, 7.288, 16.263], [4.195, 8.935, 17.357], [8.274, 0.388, 18.616], [4.29, 4.142, 15.601], [2.229, 1.48, 18.806], [3.553, 4.387, 20.419], [5.548, 4.886, 14.209], [8.082, 8.673, 13.53], [0.86, 8.824, 17.036], [7.631, 7.761, 19.28], [0.661, 10.767, 14.087], [9.814, 7.384, 13.226], [0.22, 2.275, 17.048], [2.468, 6.97, 18.753], [8.676, 4.594, 16.764], [7.549, 2.057, 16.857], [0.21, 1.501, 21.102]]}, "run_times": ["melt and quench of 2 cells with the learned potential PET-MAD, 64 runs (172 atoms): 2,895 to 4,950 s each on 4 vCPUs (AMD EPYC, Intel Xeon).", "r²SCAN relaxation, 128 runs (172 atoms): 465 to 4,455 s each on 16 vCPUs (AMD EPYC, Intel Xeon).", "HSE06 single point, 4 runs (172 atoms): 569 to 924 s each on 16 vCPUs (AMD EPYC)."]}